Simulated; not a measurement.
{"formula": "NaBa3TaO6", "space_group": "R-3c", "property": "point defect", "of": {"defect": "La on Ba's site"}, "method": {"name": "r²SCAN supercell at one k-point, searched from several starting structures in PBEsol, relaxed in VASP, given its energies by single points in our DFT code, corrected for its size, and set against HSE06's band edges", "program": "VASP 6.6.1 for the supercells' structures, with our DFT code for their energies, our DFT code for the band edges and the permittivity, and pydefect 0.10.1 for the correction", "known_error": "Twenty donors' levels were 0.15 eV from measured ones on average, but the seven deeper than 0.1 eV were 0.4 off and the worst 1.4; formation energies were 0.5 eV off for Schottky and Frenkel pairs, nearly all in halides, and a like calculation of neutral oxygen vacancies was 0.8 eV off. All those tests but the oxygen vacancies' had VASP's energies for the supercells, and not our DFT code's. The cells weren't relaxed again in our DFT code, which would usually change the energies only slightly."}, "notes": ["Charges from +1 to −1 were calculated, in a supercell of 66 atoms whose images lie 10.3 Å apart. There, at one mean-value k-point, away from Γ, VASP relaxed ten defect structures with PBEsol, and then, with r²SCAN, the best at each charge that the defect held. A relaxation stops, often at its first step in the second functional, once it is predicted to gain under 4 meV more in the first or 8 meV in the second, and that gain is counted. One that runs out of steps may have up to 50 meV left. The size correction (after Kumagai and Oba) uses a static permittivity of 15 to 22 by axis.", "Only the nearest neighbours are listed, so longer bonds may be left out. In such a compound of Ta, HSE06's gap may be too wide as well as too narrow, and the levels' depths err with it. The edges' error also passes into the formation energies of charged states, and of those with a shallow or localised carrier.", "The remaining notes are on the crystal's structure and ground state.", "In a wide-gap oxide of Ti, V, Nb, Ta, Mo or W, the gap in r²SCAN is typically 0 to 15% below the measured edge of absorption, by our tests."], "caution": "Some of these results are doubtful; see the notes after them.", "structure": {"cell": {"a": 10.296, "c": 11.936}, "sites": [["Na", "6a", 0, 0, 0.25], ["Ba", "18e", 0.3513, 0, 0.25], ["Ta", "6b", 0, 0, 0], ["O", "36f", 0.0202, 0.1683, 0.4021]], "relaxed_in": "r²SCAN", "starting_structure": "a calculated one from the Materials Project"}, "values": {"host_band_gap_eV": 4.92, "stable_charges": [1, 0], "further_charges_may_be_stable": true, "transition_levels": [{"charges": "+1/0", "above_valence_band_eV": null, "below_conduction_band_eV": null}], "formation_energy_with_fermi_level_at_valence_band_top_eV": {"+1": -3.4, "0": null}, "formation_energy_with_fermi_level_in_mid_gap_eV": -0.94, "growth_for_these_energies": {"favours_the_defect": "most", "chemical_potentials_from_elements_at_0_K_eV": {"La": -1.89, "Ba": -0.97}, "in_equilibrium_with": ["elemental Na", "solid Ba₂LaTaO₆ from the Materials Project"]}, "unpaired_electrons": {"+1": 0, "0": 1}}, "ground_state": {"method": "r²SCAN", "program": "our DFT code", "energy_above_hull_meV_per_atom": 0, "magnetic_order": "none"}, "notes_on_the_results": {"notes": ["Aligned by the mean electrostatic potential, HSE06's valence-band top lies 0.72 eV below r²SCAN's, and its conduction-band bottom 0.35 eV above r²SCAN's, whose gap is 3.85 eV with the supercell's settings. These values leave out spin–orbit coupling, which hardly changes the ground state's gap. Unless it is said below, a deep level stays put while those edges move, so its depth changes by that edge's shift.", "The formation energies and levels are from single points in our DFT code with r²SCAN, at the same k-point, on the structures that VASP relaxed: the perfect cell's and the defect's at a charge of +1, and also as the trapped electron distorts it. The elements' energies are our DFT code's too, as the chemical potentials are. The structures, the spins, the orbitals that decide which states count and the relaxation that follows a capture are VASP's. So are r²SCAN's own gap and band edges above.", "It isn't known whether the defect can turn negative.", "At a charge of +1, it has 8 O at 2.46 to 3.14 Å, where Ba had 8 O at 2.70 to 3.00 Å. At a charge of 0 the defect has the localised electron. 39% of its orbital is on one La, with 17% in all on two Ta nearby. The La's 8 bonds to O, of 2.46 to 3.14 Å, change by between −0.22 and +0.16 Å.", "The following capture's numbers are only for information, and aren't settled, since the energy of one of its two charges isn't. At a charge of 0 the defect can capture a hole from the valence-band top, which frees 4.63 eV. The atoms then move, by 2.6 amu^½ Å in mass-weighted distance, and give 0.65 eV to phonons, so the emission peaks at 3.97 eV. Of that relaxation, 0.36 eV is the correction for the cell's size, mostly for the ions' polarisation beyond it. The motion and its forces are only those within the cell. By the forces that set off that motion, the phonons' mean energy is 48 meV, and so the Huang–Rhys factor is 14. That makes the band 0.42 eV wide at half its height in the cold, and 0.49 eV at 300 K. The two states' parabolas cross 6.0 eV up, which is the classical barrier to capture without light. Any error in HSE06's gap passes into these energies.", "Where La has a partly filled d or f shell, its levels are less sure, since r²SCAN misplaces such a shell. At a charge of −1 the extra electrons spread widely from each of the search's usual starting structures that settled in PBEsol, whose conduction band lies too low. So four distorted starting structures were relaxed again at a k-point where that band lies 0.30 eV higher. None gave a settled structure with those electrons localised in the gap. A DX centre isn't ruled out.", "At a charge of 0 the electron settles on La, whose empty 4f levels r²SCAN puts too low, so that charge's energy and levels aren't settled.", "These numbers aren't settled, and are only for information. With the Fermi level at the valence-band top, the formation energy came out at 1.23 eV at a charge of 0. A localised carrier's energy is from an orbital of the distorted cell without it, and moves with its band edge from r²SCAN to HSE06. Counted from the valence-band top, the runs put the level (+1/0) at 4.63 eV.", "O₂ is taken as no richer than at 1000 K and 1 bar, and all else is at 0 K. With the Fermi level less than 3.40 eV above the valence-band top its energy is below zero, so it would form until it had pushed the Fermi level back.", "Since r²SCAN puts La's 4f levels too low, the charge of 0 may not be stable at all."]}, "run_times": {"this_property": ["Our DFT code, r²SCAN single point (22 atoms, 32 k-points): 14 s on 4 vCPUs (Intel Xeon).", "Our DFT code, HSE06 single point with band energies (22 atoms, 3×3×3 k-mesh, bands at 1 k-point): 92 s on 16 vCPUs (Intel Xeon).", "Our DFT code, r²SCAN single point with band energies (22 atoms, 54 k-points, bands at 4 k-points): 16 s on 4 vCPUs (Intel Xeon).", "Our DFT code, r²SCAN DFPT Γ-point phonons, permittivity and Born charges with their ground state (22 atoms, 32 k-points, further k-points of its own for the field's response): 48 s on 16 vCPUs (AMD EPYC).", "pydefect, finite-size charge corrections, 18 runs: 2 to 4 s each on 4 vCPUs, summing to 54 s.", "Our DFT code, r²SCAN single point, 3 runs (66 atoms, 1 k-point): from 11 s to 66 s (charged cell) on 4 vCPUs, summing to 2.2 min.", "Our DFT code, r²SCAN single point with band energies (22 atoms, 54 k-points, bands at 13 k-points): 40 s on 4 vCPUs (Intel Xeon).", "Its runs, timed or not, include those on the perfect crystal, and any on an element, but not those behind its hull of competing phases."]}}